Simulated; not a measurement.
{"series": "A molecule breaks one of a surface atom's bonds (the etchant: HCl; the proton's relay: none; the surface: Si₀.₅Ge₀.₅(100)-(2×1), with one Cl on each dimer atom; the site: 2; the atom's end groups at first: Cl; the kind of bond: one to the solid; the earlier steps' gas: Cl₂)", "what_changes": "the number of earlier steps on that atom, and where an atom has unlike bonds the one that breaks", "about": "These values are gathered from the members' own records, and the series may have further members that aren't given here. A pair of members is compared in the methods that have both. The methods disagree on it if two put it in opposite orders, each by more than any stated margin, and it's otherwise too close to tell if one is within that margin. Signs are counted likewise. A percentage is null where the mean size is within the margin. Agreement between methods doesn't show that they're right.", "quantities": [{"quantity": "the barrier from the lowest earlier minimum on the surface to the saddle, in eV", "methods_and_checks": [{"for": ["0, (*Si)₂(*SiCl)GeCl, bond to *SiCl (a dimer bond)"], "about": "Plane-wave PAW DFT on slabs in the DFT code, with no zero-point terms. A learned potential proposed the structures, r²SCAN+rVV10 converged them, and any other method is a single point on those. Where 17 saddles from the same search were set against experiments, mostly for small molecules on silicon and metals, r²SCAN+rVV10's energy from the gas was off by 0.38 eV on average (70% of their mean size), and too low in 16. Against seven measured activation energies of eliminations from silanes, halodisilanes and germanes in the gas, r²SCAN+rVV10 with zero-point terms was off by 0.18 eV on average (8%), and missed our mark on the changes between like reactions (0.28 eV off, or about 100% of their mean size). On those molecules ωB97M-V (7%) and CCSD(T) (5%) met our marks. The highest step of one atom's removal didn't predict the measured activation energies of eight whole etches of Si and SiO₂, and missed our mark. Three of those, all by halogens or their atoms, had a stage for which no path to a stable product was found, and the other five were off by 0.8 eV on average (about 80%). RPBE has no dispersion term, so can put a state that dispersion binds, as it does a large adsorbed molecule, far too high. The methods' agreement is therefore also counted without it."}, {"for": ["1, (*Si)₂GeCl₂, bond to *Si (a back bond)", "2, (*Si)GeCl₃, bond to *Si (a back bond)"], "about": "Plane-wave PAW DFT on slabs in the DFT code, with no zero-point terms. A learned potential proposed the structures, r²SCAN+rVV10 converged them, and any other method is a single point on those. Where 17 saddles from the same search were set against experiments, mostly for small molecules on silicon and metals, r²SCAN+rVV10's energy from the gas was off by 0.38 eV on average (70% of their mean size), and too low in 16. Against seven measured activation energies of eliminations from silanes, halodisilanes and germanes in the gas, r²SCAN+rVV10 with zero-point terms was off by 0.18 eV on average (8%), and missed our mark on the changes between like reactions (0.28 eV off, or about 100% of their mean size). On those molecules ωB97M-V (7%) and CCSD(T) (5%) met our marks. The highest step of one atom's removal didn't predict the measured activation energies of eight whole etches of Si and SiO₂, and missed our mark. Three of those, all by halogens or their atoms, had a stage for which no path to a stable product was found, and the other five were off by 0.8 eV on average (about 80%). RPBE has no dispersion term, so can put a state that dispersion binds, as it does a large adsorbed molecule, far too high. The methods' agreement is therefore also counted without it. A value “on a cluster” is a hybrid's on the slab, corrected to the named method on a cluster that is cut from it, and so isn't independent of that hybrid's."}], "members": [{"member": "0, (*Si)₂(*SiCl)GeCl, bond to *SiCl (a dimer bond)", "note": "Its own record lists a doubt.", "r²SCAN+rVV10": 1.67, "HSE06-D3(BJ)": 1.85, "rev-vdW-DF2": 1.57, "RPBE": 2.22, "ωB97M-V": 1.94}, {"member": "1, (*Si)₂GeCl₂, bond to *Si (a back bond)", "note": "Its own record lists a doubt. Its layer is crowded, and the value includes that strain or its relief.", "r²SCAN+rVV10": 1.46, "CCSD(T) on a cluster": 1.8, "HSE06-D3(BJ)": 1.52, "rev-vdW-DF2": 1.29, "RPBE": 1.51, "ωB97M-V on a cluster": 1.63}, {"member": "2, (*Si)GeCl₃, bond to *Si (a back bond)", "note": "Only a later part of the step has a saddle. Earlier steps left its group in a pit, and the value includes the relief of any strain there. Its layer is crowded, and the value includes that strain or its relief."}], "agreement": {"margin": 0.03, "all methods but RPBE and CCSD(T) on a cluster and ωB97M-V on a cluster": {"on_each_member's_sign": {"agree": 2, "disagree": 0}, "on_each_pair's_order": {"agree": 1, "disagree": 0}}, "all methods": {"on_each_member's_sign": {"agree": 2, "disagree": 0}, "on_each_pair's_order": {"agree": 1, "disagree": 0}}, "HSE06-D3(BJ) against r²SCAN+rVV10": {"on_each_member's_sign": {"agree": 2, "disagree": 0}, "on_each_pair's_order": {"agree": 1, "disagree": 0}, "mean_difference": 0.12, "mean_absolute_difference_as_percent_of_the_mean_size": 7.7, "mean_absolute_difference_in_changes_between_members_as_percent_of_their_mean_size": 57.1}, "rev-vdW-DF2 against r²SCAN+rVV10": {"on_each_member's_sign": {"agree": 2, "disagree": 0}, "on_each_pair's_order": {"agree": 1, "disagree": 0}, "mean_difference": -0.135, "mean_absolute_difference_as_percent_of_the_mean_size": 8.6, "mean_absolute_difference_in_changes_between_members_as_percent_of_their_mean_size": 33.3}, "RPBE against r²SCAN+rVV10": {"on_each_member's_sign": {"agree": 2, "disagree": 0}, "on_each_pair's_order": {"agree": 1, "disagree": 0}, "mean_difference": 0.3, "mean_absolute_difference_as_percent_of_the_mean_size": 19.2, "mean_absolute_difference_in_changes_between_members_as_percent_of_their_mean_size": 238.1}}}, {"quantity": "the largest rise on the whole way from the reactants to the products, any desorption included, in eV", "methods_and_checks": [{"for": ["0, (*Si)₂(*SiCl)GeCl, bond to *SiCl (a dimer bond)"], "about": "Plane-wave PAW DFT on slabs in the DFT code, with no zero-point terms. A learned potential proposed the structures, r²SCAN+rVV10 converged them, and any other method is a single point on those. Where 17 saddles from the same search were set against experiments, mostly for small molecules on silicon and metals, r²SCAN+rVV10's energy from the gas was off by 0.38 eV on average (70% of their mean size), and too low in 16. Against seven measured activation energies of eliminations from silanes, halodisilanes and germanes in the gas, r²SCAN+rVV10 with zero-point terms was off by 0.18 eV on average (8%), and missed our mark on the changes between like reactions (0.28 eV off, or about 100% of their mean size). On those molecules ωB97M-V (7%) and CCSD(T) (5%) met our marks. The highest step of one atom's removal didn't predict the measured activation energies of eight whole etches of Si and SiO₂, and missed our mark. Three of those, all by halogens or their atoms, had a stage for which no path to a stable product was found, and the other five were off by 0.8 eV on average (about 80%). RPBE has no dispersion term, so can put a state that dispersion binds, as it does a large adsorbed molecule, far too high. The methods' agreement is therefore also counted without it."}, {"for": ["1, (*Si)₂GeCl₂, bond to *Si (a back bond)", "2, (*Si)GeCl₃, bond to *Si (a back bond)"], "about": "Plane-wave PAW DFT on slabs in the DFT code, with no zero-point terms. A learned potential proposed the structures, r²SCAN+rVV10 converged them, and any other method is a single point on those. Where 17 saddles from the same search were set against experiments, mostly for small molecules on silicon and metals, r²SCAN+rVV10's energy from the gas was off by 0.38 eV on average (70% of their mean size), and too low in 16. Against seven measured activation energies of eliminations from silanes, halodisilanes and germanes in the gas, r²SCAN+rVV10 with zero-point terms was off by 0.18 eV on average (8%), and missed our mark on the changes between like reactions (0.28 eV off, or about 100% of their mean size). On those molecules ωB97M-V (7%) and CCSD(T) (5%) met our marks. The highest step of one atom's removal didn't predict the measured activation energies of eight whole etches of Si and SiO₂, and missed our mark. Three of those, all by halogens or their atoms, had a stage for which no path to a stable product was found, and the other five were off by 0.8 eV on average (about 80%). RPBE has no dispersion term, so can put a state that dispersion binds, as it does a large adsorbed molecule, far too high. The methods' agreement is therefore also counted without it. A value “on a cluster” is a hybrid's on the slab, corrected to the named method on a cluster that is cut from it, and so isn't independent of that hybrid's."}], "members": [{"member": "0, (*Si)₂(*SiCl)GeCl, bond to *SiCl (a dimer bond)", "note": "Its own record lists a doubt.", "r²SCAN+rVV10": 1.67, "HSE06-D3(BJ)": 1.85, "rev-vdW-DF2": 1.57, "RPBE": 2.26, "ωB97M-V": 1.94}, {"member": "1, (*Si)₂GeCl₂, bond to *Si (a back bond)", "note": "Its own record lists a doubt. Its layer is crowded, and the value includes that strain or its relief.", "r²SCAN+rVV10": 1.46, "CCSD(T) on a cluster": 1.8, "HSE06-D3(BJ)": 1.52, "rev-vdW-DF2": 1.29, "RPBE": 1.58, "ωB97M-V on a cluster": 1.63}, {"member": "2, (*Si)GeCl₃, bond to *Si (a back bond)", "note": "Only a later part of the step has a saddle. Earlier steps left its group in a pit, and the value includes the relief of any strain there. Its layer is crowded, and the value includes that strain or its relief."}], "agreement": {"margin": 0.03, "all methods but RPBE and CCSD(T) on a cluster and ωB97M-V on a cluster": {"on_each_member's_sign": {"agree": 2, "disagree": 0}, "on_each_pair's_order": {"agree": 1, "disagree": 0}}, "all methods": {"on_each_member's_sign": {"agree": 2, "disagree": 0}, "on_each_pair's_order": {"agree": 1, "disagree": 0}}, "HSE06-D3(BJ) against r²SCAN+rVV10": {"on_each_member's_sign": {"agree": 2, "disagree": 0}, "on_each_pair's_order": {"agree": 1, "disagree": 0}, "mean_difference": 0.12, "mean_absolute_difference_as_percent_of_the_mean_size": 7.7, "mean_absolute_difference_in_changes_between_members_as_percent_of_their_mean_size": 57.1}, "rev-vdW-DF2 against r²SCAN+rVV10": {"on_each_member's_sign": {"agree": 2, "disagree": 0}, "on_each_pair's_order": {"agree": 1, "disagree": 0}, "mean_difference": -0.135, "mean_absolute_difference_as_percent_of_the_mean_size": 8.6, "mean_absolute_difference_in_changes_between_members_as_percent_of_their_mean_size": 33.3}, "RPBE against r²SCAN+rVV10": {"on_each_member's_sign": {"agree": 2, "disagree": 0}, "on_each_pair's_order": {"agree": 1, "disagree": 0}, "mean_difference": 0.355, "mean_absolute_difference_as_percent_of_the_mean_size": 22.7, "mean_absolute_difference_in_changes_between_members_as_percent_of_their_mean_size": 223.8}}}, {"quantity": "the saddle's energy from the gas, in eV", "methods_and_checks": [{"for": ["0, (*Si)₂(*SiCl)GeCl, bond to *SiCl (a dimer bond)"], "about": "Plane-wave PAW DFT on slabs in the DFT code, with no zero-point terms. A learned potential proposed the structures, r²SCAN+rVV10 converged them, and any other method is a single point on those. Where 17 saddles from the same search were set against experiments, mostly for small molecules on silicon and metals, r²SCAN+rVV10's energy from the gas was off by 0.38 eV on average (70% of their mean size), and too low in 16. Against seven measured activation energies of eliminations from silanes, halodisilanes and germanes in the gas, r²SCAN+rVV10 with zero-point terms was off by 0.18 eV on average (8%), and missed our mark on the changes between like reactions (0.28 eV off, or about 100% of their mean size). On those molecules ωB97M-V (7%) and CCSD(T) (5%) met our marks. The highest step of one atom's removal didn't predict the measured activation energies of eight whole etches of Si and SiO₂, and missed our mark. Three of those, all by halogens or their atoms, had a stage for which no path to a stable product was found, and the other five were off by 0.8 eV on average (about 80%). RPBE has no dispersion term, so can put a state that dispersion binds, as it does a large adsorbed molecule, far too high. The methods' agreement is therefore also counted without it."}, {"for": ["1, (*Si)₂GeCl₂, bond to *Si (a back bond)", "2, (*Si)GeCl₃, bond to *Si (a back bond)"], "about": "Plane-wave PAW DFT on slabs in the DFT code, with no zero-point terms. A learned potential proposed the structures, r²SCAN+rVV10 converged them, and any other method is a single point on those. Where 17 saddles from the same search were set against experiments, mostly for small molecules on silicon and metals, r²SCAN+rVV10's energy from the gas was off by 0.38 eV on average (70% of their mean size), and too low in 16. Against seven measured activation energies of eliminations from silanes, halodisilanes and germanes in the gas, r²SCAN+rVV10 with zero-point terms was off by 0.18 eV on average (8%), and missed our mark on the changes between like reactions (0.28 eV off, or about 100% of their mean size). On those molecules ωB97M-V (7%) and CCSD(T) (5%) met our marks. The highest step of one atom's removal didn't predict the measured activation energies of eight whole etches of Si and SiO₂, and missed our mark. Three of those, all by halogens or their atoms, had a stage for which no path to a stable product was found, and the other five were off by 0.8 eV on average (about 80%). RPBE has no dispersion term, so can put a state that dispersion binds, as it does a large adsorbed molecule, far too high. The methods' agreement is therefore also counted without it. A value “on a cluster” is a hybrid's on the slab, corrected to the named method on a cluster that is cut from it, and so isn't independent of that hybrid's."}], "members": [{"member": "0, (*Si)₂(*SiCl)GeCl, bond to *SiCl (a dimer bond)", "note": "Its own record lists a doubt.", "r²SCAN+rVV10": 1.5, "HSE06-D3(BJ)": 1.66, "rev-vdW-DF2": 1.42, "RPBE": 2.26, "ωB97M-V": 1.78}, {"member": "1, (*Si)₂GeCl₂, bond to *Si (a back bond)", "note": "Its own record lists a doubt. Its layer is crowded, and the value includes that strain or its relief.", "r²SCAN+rVV10": 1.27, "CCSD(T) on a cluster": 1.62, "HSE06-D3(BJ)": 1.33, "rev-vdW-DF2": 1.12, "RPBE": 1.58, "ωB97M-V on a cluster": 1.46}, {"member": "2, (*Si)GeCl₃, bond to *Si (a back bond)", "note": "Only a later part of the step has a saddle. Earlier steps left its group in a pit, and the value includes the relief of any strain there. Its layer is crowded, and the value includes that strain or its relief."}], "agreement": {"margin": 0.03, "all methods but RPBE and CCSD(T) on a cluster and ωB97M-V on a cluster": {"on_each_member's_sign": {"agree": 2, "disagree": 0}, "on_each_pair's_order": {"agree": 1, "disagree": 0}}, "all methods": {"on_each_member's_sign": {"agree": 2, "disagree": 0}, "on_each_pair's_order": {"agree": 1, "disagree": 0}}, "HSE06-D3(BJ) against r²SCAN+rVV10": {"on_each_member's_sign": {"agree": 2, "disagree": 0}, "on_each_pair's_order": {"agree": 1, "disagree": 0}, "mean_difference": 0.11, "mean_absolute_difference_as_percent_of_the_mean_size": 7.9, "mean_absolute_difference_in_changes_between_members_as_percent_of_their_mean_size": 43.5}, "rev-vdW-DF2 against r²SCAN+rVV10": {"on_each_member's_sign": {"agree": 2, "disagree": 0}, "on_each_pair's_order": {"agree": 1, "disagree": 0}, "mean_difference": -0.115, "mean_absolute_difference_as_percent_of_the_mean_size": 8.3, "mean_absolute_difference_in_changes_between_members_as_percent_of_their_mean_size": 30.4}, "RPBE against r²SCAN+rVV10": {"on_each_member's_sign": {"agree": 2, "disagree": 0}, "on_each_pair's_order": {"agree": 1, "disagree": 0}, "mean_difference": 0.535, "mean_absolute_difference_as_percent_of_the_mean_size": 38.6, "mean_absolute_difference_in_changes_between_members_as_percent_of_their_mean_size": 195.7}}}, {"quantity": "the adsorption energy, in eV", "methods_and_checks": [{"for": ["0, (*Si)₂(*SiCl)GeCl, bond to *SiCl (a dimer bond)"], "about": "Plane-wave PAW DFT on slabs in the DFT code, with no zero-point terms. A learned potential proposed the structures, r²SCAN+rVV10 converged them, and any other method is a single point on those. Where 17 saddles from the same search were set against experiments, mostly for small molecules on silicon and metals, r²SCAN+rVV10's energy from the gas was off by 0.38 eV on average (70% of their mean size), and too low in 16. Against seven measured activation energies of eliminations from silanes, halodisilanes and germanes in the gas, r²SCAN+rVV10 with zero-point terms was off by 0.18 eV on average (8%), and missed our mark on the changes between like reactions (0.28 eV off, or about 100% of their mean size). On those molecules ωB97M-V (7%) and CCSD(T) (5%) met our marks. The highest step of one atom's removal didn't predict the measured activation energies of eight whole etches of Si and SiO₂, and missed our mark. Three of those, all by halogens or their atoms, had a stage for which no path to a stable product was found, and the other five were off by 0.8 eV on average (about 80%). RPBE has no dispersion term, so can put a state that dispersion binds, as it does a large adsorbed molecule, far too high. The methods' agreement is therefore also counted without it."}, {"for": ["1, (*Si)₂GeCl₂, bond to *Si (a back bond)", "2, (*Si)GeCl₃, bond to *Si (a back bond)"], "about": "Plane-wave PAW DFT on slabs in the DFT code, with no zero-point terms. A learned potential proposed the structures, r²SCAN+rVV10 converged them, and any other method is a single point on those. Where 17 saddles from the same search were set against experiments, mostly for small molecules on silicon and metals, r²SCAN+rVV10's energy from the gas was off by 0.38 eV on average (70% of their mean size), and too low in 16. Against seven measured activation energies of eliminations from silanes, halodisilanes and germanes in the gas, r²SCAN+rVV10 with zero-point terms was off by 0.18 eV on average (8%), and missed our mark on the changes between like reactions (0.28 eV off, or about 100% of their mean size). On those molecules ωB97M-V (7%) and CCSD(T) (5%) met our marks. The highest step of one atom's removal didn't predict the measured activation energies of eight whole etches of Si and SiO₂, and missed our mark. Three of those, all by halogens or their atoms, had a stage for which no path to a stable product was found, and the other five were off by 0.8 eV on average (about 80%). RPBE has no dispersion term, so can put a state that dispersion binds, as it does a large adsorbed molecule, far too high. The methods' agreement is therefore also counted without it. A value “on a cluster” is a hybrid's on the slab, corrected to the named method on a cluster that is cut from it, and so isn't independent of that hybrid's."}], "members": [{"member": "0, (*Si)₂(*SiCl)GeCl, bond to *SiCl (a dimer bond)", "note": "Its own record lists a doubt.", "r²SCAN+rVV10": -0.16, "HSE06-D3(BJ)": -0.18, "rev-vdW-DF2": -0.15, "RPBE": 0.04, "ωB97M-V": -0.16}, {"member": "1, (*Si)₂GeCl₂, bond to *Si (a back bond)", "note": "Its own record lists a doubt. Its layer is crowded, and the value includes that strain or its relief.", "r²SCAN+rVV10": -0.19, "CCSD(T) on a cluster": -0.18, "HSE06-D3(BJ)": -0.2, "rev-vdW-DF2": -0.17, "RPBE": 0.07, "ωB97M-V on a cluster": -0.18}, {"member": "2, (*Si)GeCl₃, bond to *Si (a back bond)", "note": "Its own record lists a doubt. Its path starts with one bond already parted, for which no saddle was located. Earlier steps left its group in a pit, and the value includes the relief of any strain there. Its layer is crowded, and the value includes that strain or its relief.", "r²SCAN+rVV10": -0.21, "CCSD(T) on a cluster": -0.2, "HSE06-D3(BJ)": -0.22, "rev-vdW-DF2": -0.2, "RPBE": 0.04, "ωB97M-V on a cluster": -0.2}], "agreement": {"margin": 0.03, "all methods but RPBE and CCSD(T) on a cluster and ωB97M-V on a cluster": {"on_each_member's_sign": {"agree": 3, "disagree": 0}, "on_each_pair's_order": {"agree": 1, "disagree": 0, "too_close_to_tell": 2}}, "all methods": {"on_each_member's_sign": {"agree": 0, "disagree": 3}, "on_each_pair's_order": {"agree": 0, "disagree": 0, "too_close_to_tell": 3}}, "HSE06-D3(BJ) against r²SCAN+rVV10": {"on_each_member's_sign": {"agree": 3, "disagree": 0}, "on_each_pair's_order": {"agree": 1, "disagree": 0, "too_close_to_tell": 2}, "mean_difference": -0.0133, "mean_absolute_difference_as_percent_of_the_mean_size": 7.1, "mean_absolute_difference_in_changes_between_members_as_percent_of_their_mean_size": 20.0}, "rev-vdW-DF2 against r²SCAN+rVV10": {"on_each_member's_sign": {"agree": 3, "disagree": 0}, "on_each_pair's_order": {"agree": 1, "disagree": 0, "too_close_to_tell": 2}, "mean_difference": 0.0133, "mean_absolute_difference_as_percent_of_the_mean_size": 7.1, "mean_absolute_difference_in_changes_between_members_as_percent_of_their_mean_size": 20.0}, "RPBE against r²SCAN+rVV10": {"on_each_member's_sign": {"agree": 0, "disagree": 3}, "on_each_pair's_order": {"agree": 0, "disagree": 0, "too_close_to_tell": 3}, "mean_difference": 0.237, "mean_absolute_difference_as_percent_of_the_mean_size": 126.8, "mean_absolute_difference_in_changes_between_members_as_percent_of_their_mean_size": 120.0}, "CCSD(T) on a cluster against r²SCAN+rVV10": {"on_each_member's_sign": {"agree": 2, "disagree": 0}, "on_each_pair's_order": {"agree": 0, "disagree": 0, "too_close_to_tell": 1}, "mean_difference": 0.01, "mean_absolute_difference_as_percent_of_the_mean_size": 5.0, "mean_absolute_difference_in_changes_between_members_as_percent_of_their_mean_size": null}, "ωB97M-V on a cluster against r²SCAN+rVV10": {"on_each_member's_sign": {"agree": 2, "disagree": 0}, "on_each_pair's_order": {"agree": 0, "disagree": 0, "too_close_to_tell": 1}, "mean_difference": 0.01, "mean_absolute_difference_as_percent_of_the_mean_size": 5.0, "mean_absolute_difference_in_changes_between_members_as_percent_of_their_mean_size": null}}}, {"quantity": "the reaction energy, in eV", "methods_and_checks": [{"for": ["0, (*Si)₂(*SiCl)GeCl, bond to *SiCl (a dimer bond)"], "about": "Plane-wave PAW DFT on slabs in the DFT code, with no zero-point terms. A learned potential proposed the structures, r²SCAN+rVV10 converged them, and any other method is a single point on those. Where 17 saddles from the same search were set against experiments, mostly for small molecules on silicon and metals, r²SCAN+rVV10's energy from the gas was off by 0.38 eV on average (70% of their mean size), and too low in 16. Against seven measured activation energies of eliminations from silanes, halodisilanes and germanes in the gas, r²SCAN+rVV10 with zero-point terms was off by 0.18 eV on average (8%), and missed our mark on the changes between like reactions (0.28 eV off, or about 100% of their mean size). On those molecules ωB97M-V (7%) and CCSD(T) (5%) met our marks. The highest step of one atom's removal didn't predict the measured activation energies of eight whole etches of Si and SiO₂, and missed our mark. Three of those, all by halogens or their atoms, had a stage for which no path to a stable product was found, and the other five were off by 0.8 eV on average (about 80%). RPBE has no dispersion term, so can put a state that dispersion binds, as it does a large adsorbed molecule, far too high. The methods' agreement is therefore also counted without it."}, {"for": ["1, (*Si)₂GeCl₂, bond to *Si (a back bond)", "2, (*Si)GeCl₃, bond to *Si (a back bond)"], "about": "Plane-wave PAW DFT on slabs in the DFT code, with no zero-point terms. A learned potential proposed the structures, r²SCAN+rVV10 converged them, and any other method is a single point on those. Where 17 saddles from the same search were set against experiments, mostly for small molecules on silicon and metals, r²SCAN+rVV10's energy from the gas was off by 0.38 eV on average (70% of their mean size), and too low in 16. Against seven measured activation energies of eliminations from silanes, halodisilanes and germanes in the gas, r²SCAN+rVV10 with zero-point terms was off by 0.18 eV on average (8%), and missed our mark on the changes between like reactions (0.28 eV off, or about 100% of their mean size). On those molecules ωB97M-V (7%) and CCSD(T) (5%) met our marks. The highest step of one atom's removal didn't predict the measured activation energies of eight whole etches of Si and SiO₂, and missed our mark. Three of those, all by halogens or their atoms, had a stage for which no path to a stable product was found, and the other five were off by 0.8 eV on average (about 80%). RPBE has no dispersion term, so can put a state that dispersion binds, as it does a large adsorbed molecule, far too high. The methods' agreement is therefore also counted without it. A value “on a cluster” is a hybrid's on the slab, corrected to the named method on a cluster that is cut from it, and so isn't independent of that hybrid's."}], "members": [{"member": "0, (*Si)₂(*SiCl)GeCl, bond to *SiCl (a dimer bond)", "note": "Its own record lists a doubt. It's to the lowest product found. The path's own is +0.16 eV in r²SCAN+rVV10. ", "r²SCAN+rVV10": -0.14, "HSE06-D3(BJ)": -0.11, "rev-vdW-DF2": -0.03, "RPBE": 0.89, "ωB97M-V": -0.26}, {"member": "1, (*Si)₂GeCl₂, bond to *Si (a back bond)", "note": "Its own record lists a doubt. Its layer is crowded, and the value includes that strain or its relief.", "r²SCAN+rVV10": -0.85, "CCSD(T) on a cluster": -0.79, "HSE06-D3(BJ)": -0.77, "rev-vdW-DF2": -0.68, "RPBE": -0.12, "ωB97M-V on a cluster": -0.88}, {"member": "2, (*Si)GeCl₃, bond to *Si (a back bond)", "note": "Its own record lists a doubt. Earlier steps left its group in a pit, and the value includes the relief of any strain there. Its layer is crowded, and the value includes that strain or its relief.", "r²SCAN+rVV10": -1.87, "CCSD(T) on a cluster": -1.83, "HSE06-D3(BJ)": -1.67, "rev-vdW-DF2": -1.68, "RPBE": -3.26, "ωB97M-V on a cluster": -1.83}], "agreement": {"margin": 0.03, "all methods but RPBE and CCSD(T) on a cluster and ωB97M-V on a cluster": {"on_each_member's_sign": {"agree": 2, "disagree": 0, "too_close_to_tell": 1}, "on_each_pair's_order": {"agree": 3, "disagree": 0}}, "all methods": {"on_each_member's_sign": {"agree": 2, "disagree": 1}, "on_each_pair's_order": {"agree": 3, "disagree": 0}}, "HSE06-D3(BJ) against r²SCAN+rVV10": {"on_each_member's_sign": {"agree": 3, "disagree": 0}, "on_each_pair's_order": {"agree": 3, "disagree": 0}, "mean_difference": 0.103, "mean_absolute_difference_as_percent_of_the_mean_size": 10.8, "mean_absolute_difference_in_changes_between_members_as_percent_of_their_mean_size": 9.8}, "rev-vdW-DF2 against r²SCAN+rVV10": {"on_each_member's_sign": {"agree": 2, "disagree": 0, "too_close_to_tell": 1}, "on_each_pair's_order": {"agree": 3, "disagree": 0}, "mean_difference": 0.157, "mean_absolute_difference_as_percent_of_the_mean_size": 16.4, "mean_absolute_difference_in_changes_between_members_as_percent_of_their_mean_size": 4.6}, "RPBE against r²SCAN+rVV10": {"on_each_member's_sign": {"agree": 2, "disagree": 1}, "on_each_pair's_order": {"agree": 3, "disagree": 0}, "mean_difference": 0.123, "mean_absolute_difference_as_percent_of_the_mean_size": 110.1, "mean_absolute_difference_in_changes_between_members_as_percent_of_their_mean_size": 139.9}, "CCSD(T) on a cluster against r²SCAN+rVV10": {"on_each_member's_sign": {"agree": 2, "disagree": 0}, "on_each_pair's_order": {"agree": 1, "disagree": 0}, "mean_difference": 0.05, "mean_absolute_difference_as_percent_of_the_mean_size": 3.7, "mean_absolute_difference_in_changes_between_members_as_percent_of_their_mean_size": 2.0}, "ωB97M-V on a cluster against r²SCAN+rVV10": {"on_each_member's_sign": {"agree": 2, "disagree": 0}, "on_each_pair's_order": {"agree": 1, "disagree": 0}, "mean_difference": 0.005, "mean_absolute_difference_as_percent_of_the_mean_size": 2.6, "mean_absolute_difference_in_changes_between_members_as_percent_of_their_mean_size": 6.9}}}]}